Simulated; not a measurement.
{"formula": "LaY2Ag2", "space_group": "Cmcm", "property": "Bader charges", "method": {"name": "r²SCAN, with Bader's analysis of an all-electron density by linearised augmented plane waves (LAPW), on the structure that was relaxed by PAW", "program": "The DFT code, after a first analysis in the DFT code", "known_error": "LAPW is used since a first analysis by PAW showed a very flat density between the atoms. There a small change of the density can create, remove or multiply the electrons outside the atoms, and the DFT code warns that even a small error or strain can change an atom's charge by over 1 e. We give no figure for LAPW's own error, and these values are for one functional, one volume and one k-mesh, and for its default basis. A larger basis can still change or remove a faint maximum."}, "notes": ["Sites are numbered by element in the order of the structure's list, and are given only where an element's atoms differ by 0.05 e or more.", "A Bader charge is not an oxidation state: in a salt it's usually smaller, and in an alloy it also counts how the atoms share the space.", "Our own script averages the atoms' charges, and gives any maximum of the density on a bond between two like atoms of a non-metal or metalloid to those atoms.", "Electrons between the atoms, as in an electride, count as an atom's unless the density has a maximum there."], "values": {"mean_charges_e": {"La": 1.09, "Y": 1.03, "Ag": -1.57}, "charges_of_unlike_sites_e": {"Y1": 0.45, "Y2": 1.61, "Ag1": -1.67, "Ag2": -1.47}, "mean_basin_volumes_Å3": {"La": 26.7, "Y": 22.5, "Ag": 31.9}}, "structure": {"cell": {"a": 3.673, "b": 27.379, "c": 5.397}, "sites": [["La", "4c", 0, 0.1429, 0.25], ["Y", "4c", 0, 0.7676, 0.25], ["Y", "4c", 0, 0.9531, 0.25], ["Ag", "4c", 0, 0.3584, 0.25], ["Ag", "4c", 0, 0.5416, 0.25]], "relaxed_in": "r²SCAN", "starting_structure": "a calculated one from the Alexandria database"}, "ground_state": {"method": "r²SCAN", "program": "dft", "energy_above_hull_meV_per_atom": null, "magnetic_order": "none"}, "notes_on_the_results": {"notes": ["LAPW finds no maxima of the density that belong to no atom, but a small change of the density could create some.", "A run by PAW on the same build, with a cutoff of 700 eV, has no electrons outside the atoms, and the same charges within 0.01 e."]}, "run_times": {"this_property": ["r²SCAN single point with Bader charges (10 atoms, 405 k-points): 19 s on 16 vCPUs (AMD EPYC).", "r²SCAN all-electron LAPW single point with Bader charges (10 atoms, 405 k-points): 7.0 min on 4 vCPUs (Intel Xeon).", "r²SCAN single point with Bader charges (10 atoms, 405 k-points, 700 eV cutoff): 71 s on 4 vCPUs (Intel Xeon).", "Together these used 38 vCPU-minutes."]}}